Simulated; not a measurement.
{"material": "amorphous SiO₂/largely crystalline HfO₂ with an oxide layer of 50% Dy and 50% Gd, at 3.6×10¹⁴ cations/cm²", "family": "thinner and thicker dipole layers between amorphous silica and largely crystalline hafnia", "design": {"dopant": "Dy", "codopant": "Gd", "share": 50, "cations": 4}, "added_cations_1e14_per_cm2": {"Dy": 1.81, "Gd": 1.81}, "method": "Learned potentials made this structure. NEP89 quenched the two films, and PET-MAD relaxed them, and then, with every mass set to 25 u, melted the middle of the stack at 5000 K, held it at 3200 K for 4.5 ps, cooled it to 1400 K in 9 ps and then to 100 K, and relaxed it. r²SCAN in VASP at 420 eV (PAW, Γ point, dipole correction) then relaxed it for up to 12 steps, towards 0.12 eV/Å. Atoms tagged 0 stayed where the potentials put them, and those tagged 2 moved as one body. A threshold shift is the vacuum step of a blank, which is the same stack with a layer of HfO₂, less this stack's. The learned potential is poor for open 4f shells, so it melted Y in place of Dy, and only the DFT relaxation tells the two apart. There Dy is trivalent, with its 4f electrons held in the core, so their levels are left out of the gap. The learned potential is poor for open 4f shells, so it melted Y in place of Gd, and only the DFT relaxation tells the two apart. There Gd is trivalent, with its 4f electrons held in the core, so their levels are left out of the gap. Our DFT code has no PAW file of Eu, Gd or Yb with 4f in the core, so VASP calculated these cells. The undoped ones are our DFT code's. The blank's layer has as many cations as this one. What HSE06 adds to the blank is taken from a blank with eight. No cell was tested for whether bonds still join the silica to the hafnia.", "check_against_measurements": "At this dose the method failed its check. With La, Al and Y, mean shifts from the blank were 0.165 V off, where predicting no shift gives 0.166, though the three came out in the measured order. From the stack with no layer, which wasn't the check's zero, they were 0.05 V off. The measured values were interpolated or scaled from other doses, and the other elements and quantities are unchecked at this one. Measured with Dy alone, in other stacks: about −0.25 V from a 1 nm cap, of which an unknown share reached the interface (Van Elshocht et al., Journal of Vacuum Science and Technology B 27, 209, 2009). Measured with Gd alone, in other stacks: about −0.35 V from a cap of unknown dose, though +0.11 V without the gate's silicon overlayer (Caraveo-Frescas et al., Applied Physics Letters, 2012).", "limits": "There is no silicon channel, gate metal or fixed charge, and the layer was put at the interface by hand. The potentials have no explicit long-range electrostatics. PET-MAD's energies favour large dipoles more than r²SCAN's do, so it probably exaggerates differences between layers. The slab's free faces can set its gap. The melt's height is fixed by an assumed volume for each oxide, which the added thickness mostly repeats.", "note": "This is one small glass. Its step scatters from glass to glass by 0.6 to 1.2 V, depending on the layer, so only the mean of many is a prediction. A state's shares are of its weight inside VASP's PAW spheres, and another division would give other shares.", "caution": "Some of these results are doubtful; see the notes after them.", "zero_of_the_shifts": "The blank only adds HfO₂ to HfO₂, which should shift nothing, yet its vacuum step lies 0.21 ± 0.05 V from that of the stack with no layer, for an unknown cause. So the zero of these shifts is unsure by about that much, and those from the blank were mostly more negative than the measured ones.", "threshold_shift_of_all_cells_V": {"mean": -0.305, "standard_error": 0.072, "cells": 127, "mean_from_the_stack_with_no_layer": -0.09}, "r2SCAN": {"vacuum_step_hafnia_less_silica_eV": -0.93, "slab_gap_eV": 4.437, "highest_filled_state_shares": {"Si": 0.0, "O": 0.95, "Hf": 0.05, "Dy": 0.0, "Gd": 0.0}, "lowest_empty_state_shares": {"Si": 0.0, "O": 0.14, "Hf": 0.76, "Dy": 0.08, "Gd": 0.02}, "threshold_shift_V": -0.137, "largest_force_left_eV_per_angstrom": 0.081, "dopants": {"Dy": {"effective_coordination_number": 5.33, "oxygen_bond_angstrom": 2.27, "share_of_its_oxygens_on_Si": 0.36, "share_of_its_oxygens_on_Hf": 0.82}, "Gd": {"effective_coordination_number": 4.78, "oxygen_bond_angstrom": 2.239, "share_of_its_oxygens_on_Si": 0.62, "share_of_its_oxygens_on_Hf": 0.62}}, "Si_O_Si_bridges": 40, "oxygens_on_one_Si": 16, "O_O_bonds": 0}, "structure_from_the_learned_potentials": {"cell_angstrom": [10.5, 10.5, 28.0], "elements": "Si Si Si O O Si O Si O O O O O Si O Si O Si O O O Si O O Si O O O O O Si Si Si O Si Si O Si O O O O Si O Si O O O O O Si Si O O O Si Si O O O Si O O Si O O O O O O O O Hf O O O Hf O O O O O O O O O O O Hf Hf O O O O Hf O Hf Hf Hf Hf Hf O O O O Hf O Hf O Hf Hf O O O O Hf O O Hf O Hf Hf Hf O O Hf Hf O Hf Hf O O O O Hf O O O O O O O O O O O O Dy O Gd Gd O Dy O", "tags": "1000001001111010101000100000111111001100000110100011111111101111011010001222122122122221111112211121212112121222112111222112211122122121112212211111111111", "positions_angstrom": [[3.937, 6.642, 13.662], [4.351, 6.326, 8.86], [2.448, 8.462, 8.011], [2.838, 4.144, 6.171], [7.627, 9.33, 5.313], [5.653, 1.527, 7.761], [5.204, 0.712, 9.059], [7.677, 0.293, 6.008], [6.146, 0.677, 6.441], [7.985, 4.352, 15.675], [7.405, 6.26, 18.047], [4.002, 6.211, 10.427], [8.835, 5.944, 12.39], [7.079, 5.138, 6.114], [8.894, 1.149, 9.806], [1.261, 4.443, 6.421], [1.736, 4.948, 10.465], [0.442, 7.311, 6.362], [4.695, 9.365, 10.841], [1.574, 8.473, 6.628], [0.241, 3.421, 5.62], [9.214, 2.897, 5.936], [0.26, 10.495, 14.015], [8.537, 1.519, 5.277], [8.112, 7.9, 5.944], [5.745, 7.101, 8.702], [7.882, 7.853, 7.564], [10.353, 6.924, 7.813], [10.359, 6.922, 10.572], [8.689, 10.081, 11.882], [10.471, 7.809, 9.226], [9.501, 10.305, 10.501], [9.208, 5.807, 10.822], [9.74, 4.406, 10.192], [7.291, 6.694, 8.554], [4.309, 4.074, 6.85], [3.586, 0.02, 15.778], [5.845, 6.283, 18.631], [3.362, 9.729, 8.359], [4.557, 2.524, 7.162], [8.149, 4.062, 5.552], [8.451, 0.153, 7.426], [8.473, 1.536, 8.294], [9.434, 9.036, 9.488], [4.041, 10.347, 9.726], [7.405, 5.312, 7.705], [1.457, 8.401, 9.272], [3.285, 7.091, 7.926], [7.002, 2.208, 8.364], [9.685, 7.836, 5.509], [5.407, 8.941, 12.266], [0.57, 1.6, 13.727], [7.953, 6.389, 9.969], [2.784, 6.027, 12.687], [1.38, 2.084, 15.021], [0.302, 9.552, 15.337], [1.566, 1.336, 10.918], [0.55, 0.086, 10.826], [1.61, 1.794, 12.465], [4.376, 4.826, 8.284], [3.066, 5.208, 11.305], [9.806, 6.343, 17.059], [3.751, 3.796, 11.696], [0.735, 4.036, 9.598], [0.984, 4.418, 8.041], [1.058, 2.485, 9.893], [3.018, 0.825, 10.481], [9.368, 2.627, 7.534], [6.681, 7.997, 12.099], [7.318, 6.586, 5.379], [1.026, 5.926, 5.783], [5.529, 4.662, 5.924], [1.058, 10.032, 18.549], [3.734, 6.35, 20.9], [6.221, 1.104, 22.66], [3.734, 9.85, 20.902], [0.826, 2.857, 18.539], [6.263, 6.351, 20.703], [1.016, 6.346, 20.724], [4.733, 1.889, 14.655], [6.22, 4.602, 22.657], [3.421, 1.096, 22.72], [10.251, 1.093, 19.098], [8.66, 8.098, 22.723], [0.975, 4.597, 22.68], [6.221, 8.107, 22.653], [8.99, 2.843, 20.908], [10.147, 4.646, 19.103], [8.311, 7.663, 16.61], [4.562, 3.532, 13.474], [4.272, 3.23, 17.194], [6.249, 0.989, 17.111], [5.331, 4.742, 19.129], [6.262, 9.857, 20.699], [2.272, 6.347, 22.303], [0.128, 8.205, 18.98], [5.687, 2.715, 18.492], [5.64, 0.175, 15.242], [10.108, 1.095, 21.203], [3.332, 8.493, 16.47], [7.513, 9.848, 22.288], [5.416, 9.01, 16.514], [1.017, 9.848, 20.722], [3.281, 3.996, 15.007], [9.97, 2.937, 17.086], [2.272, 2.846, 22.303], [7.674, 0.613, 14.987], [10.105, 4.595, 21.206], [10.483, 10.31, 16.759], [7.513, 6.348, 22.29], [2.272, 9.848, 22.304], [8.99, 9.846, 20.906], [7.592, 2.975, 18.152], [5.164, 5.526, 13.626], [6.265, 2.846, 20.7], [3.061, 1.955, 16.017], [1.635, 8.721, 15.476], [5.362, 7.871, 19.049], [7.513, 2.844, 22.289], [3.42, 8.097, 22.719], [4.852, 4.6, 21.184], [8.687, 4.5, 17.438], [3.428, 5.169, 16.681], [1.018, 2.842, 20.721], [3.736, 2.849, 20.904], [0.793, 6.336, 18.497], [5.956, 9.757, 18.375], [3.462, 6.747, 15.188], [4.851, 8.101, 21.182], [4.853, 1.1, 21.183], [7.831, 9.355, 17.736], [0.976, 8.099, 22.68], [8.659, 4.594, 22.721], [1.942, 4.468, 17.939], [10.106, 8.098, 21.205], [2.368, 6.859, 17.45], [4.314, 8.142, 13.192], [2.07, 1.481, 17.811], [0.977, 1.099, 22.68], [8.663, 1.094, 22.722], [9.518, 8.562, 15.149], [8.99, 6.347, 20.911], [3.419, 4.599, 22.718], [2.846, 9.346, 18.189], [4.98, 0.958, 19.15], [9.665, 2.288, 13.381], [5.009, 6.211, 17.203], [7.787, 1.402, 12.999], [5.855, 10.246, 13.181], [7.37, 5.154, 13.878], [8.514, 8.166, 13.103], [6.527, 3.236, 13.069], [8.571, 1.129, 16.994], [7.486, 7.167, 14.894]]}, "structure_after_r2SCAN": {"cell_angstrom": [10.5, 10.5, 28.0], "elements": "Si Si Si O O Si O Si O O O O O Si O Si O Si O O O Si O O Si O O O O O Si Si Si O Si Si O Si O O O O Si O Si O O O O O Si Si O O O Si Si O O O Si O O Si O O O O O O O O Hf O O O Hf O O O O O O O O O O O Hf Hf O O O O Hf O Hf Hf Hf Hf Hf O O O O Hf O Hf O Hf Hf O O O O Hf O O Hf O Hf Hf Hf O O Hf Hf O Hf Hf O O O O Hf O O O O O O O O O O O O Dy O Gd Gd O Dy O", "tags": "1000001001111010101000100000111111001100000110100011111111101111011010001222122122122221111112211121212112121222112111222112211122122121112212211111111111", "positions_angstrom": [[3.84, 6.589, 13.6], [4.351, 6.326, 8.86], [2.448, 8.462, 8.011], [2.838, 4.144, 6.171], [7.627, 9.33, 5.313], [5.653, 1.527, 7.761], [5.214, 0.706, 9.06], [7.677, 0.293, 6.008], [6.146, 0.677, 6.441], [7.863, 4.261, 15.553], [7.338, 6.184, 17.932], [3.984, 6.21, 10.42], [8.843, 5.895, 12.358], [7.079, 5.138, 6.114], [8.913, 1.161, 9.791], [1.261, 4.443, 6.421], [1.69, 4.973, 10.413], [0.442, 7.311, 6.362], [4.669, 9.315, 10.804], [1.574, 8.473, 6.628], [0.241, 3.421, 5.62], [9.214, 2.897, 5.936], [0.149, 10.464, 13.912], [8.537, 1.519, 5.277], [8.112, 7.9, 5.944], [5.745, 7.101, 8.702], [7.882, 7.853, 7.564], [10.353, 6.924, 7.813], [10.348, 6.932, 10.577], [8.627, 10.049, 11.799], [10.482, 7.804, 9.224], [9.497, 10.299, 10.467], [9.216, 5.793, 10.797], [9.719, 4.394, 10.143], [7.291, 6.694, 8.554], [4.309, 4.074, 6.85], [3.524, -0.027, 15.696], [5.772, 6.198, 18.504], [3.362, 9.729, 8.359], [4.557, 2.524, 7.162], [8.149, 4.062, 5.552], [8.451, 0.153, 7.426], [8.473, 1.536, 8.294], [9.454, 9.043, 9.435], [4.042, 10.339, 9.72], [7.405, 5.312, 7.705], [1.473, 8.379, 9.283], [3.285, 7.091, 7.926], [7.002, 2.208, 8.364], [9.685, 7.836, 5.509], [5.37, 8.855, 12.222], [0.488, 1.576, 13.659], [7.965, 6.394, 9.957], [2.674, 6.014, 12.624], [1.27, 2.024, 14.981], [0.238, 9.509, 15.225], [1.562, 1.323, 10.9], [0.543, 0.075, 10.805], [1.588, 1.776, 12.447], [4.376, 4.826, 8.284], [3.016, 5.201, 11.258], [9.731, 6.228, 16.914], [3.685, 3.776, 11.615], [0.717, 4.017, 9.578], [0.984, 4.418, 8.041], [1.061, 2.473, 9.872], [3.021, 0.822, 10.469], [9.368, 2.627, 7.534], [6.622, 7.879, 12.049], [7.318, 6.586, 5.379], [1.026, 5.926, 5.783], [5.529, 4.662, 5.924], [0.949, 9.956, 18.419], [3.613, 6.261, 20.728], [6.1, 1.015, 22.487], [3.613, 9.76, 20.73], [0.716, 2.782, 18.388], [6.143, 6.261, 20.531], [0.896, 6.257, 20.552], [4.629, 1.803, 14.53], [6.1, 4.512, 22.485], [3.301, 1.007, 22.548], [10.13, 1.019, 18.941], [8.54, 8.009, 22.551], [0.855, 4.508, 22.508], [6.1, 8.018, 22.481], [8.87, 2.754, 20.736], [10.042, 4.553, 18.952], [8.263, 7.597, 16.54], [4.475, 3.458, 13.388], [4.175, 3.154, 17.083], [6.169, 0.924, 16.995], [5.235, 4.652, 18.985], [6.142, 9.768, 20.527], [2.152, 6.258, 22.131], [0.009, 8.116, 18.805], [5.598, 2.631, 18.354], [5.563, 0.13, 15.151], [9.988, 1.006, 21.031], [3.245, 8.433, 16.36], [7.393, 9.759, 22.115], [5.31, 8.959, 16.396], [0.897, 9.759, 20.55], [3.202, 3.922, 14.909], [9.865, 2.859, 16.94], [2.152, 2.757, 22.131], [7.604, 0.58, 14.892], [9.985, 4.506, 21.033], [10.409, 10.254, 16.646], [7.393, 6.259, 22.118], [2.152, 9.758, 22.132], [8.87, 9.757, 20.734], [7.494, 2.918, 18.015], [5.043, 5.458, 13.548], [6.145, 2.757, 20.528], [2.976, 1.887, 15.926], [1.598, 8.711, 15.317], [5.263, 7.793, 18.893], [7.393, 2.755, 22.117], [3.3, 8.008, 22.547], [4.731, 4.511, 21.012], [8.602, 4.418, 17.289], [3.338, 5.097, 16.577], [0.897, 2.752, 20.549], [3.616, 2.76, 20.732], [0.7, 6.244, 18.343], [5.859, 9.683, 18.245], [3.343, 6.677, 15.116], [4.73, 8.012, 21.009], [4.733, 1.01, 21.011], [7.727, 9.287, 17.622], [0.856, 8.01, 22.508], [8.539, 4.505, 22.549], [1.823, 4.389, 17.791], [9.986, 8.008, 21.033], [2.298, 6.79, 17.358], [4.257, 8.084, 13.147], [1.968, 1.41, 17.695], [0.857, 1.01, 22.508], [8.543, 1.005, 22.55], [9.48, 8.482, 15.093], [8.87, 6.258, 20.739], [3.299, 4.51, 22.546], [2.722, 9.275, 18.055], [4.875, 0.876, 18.995], [9.598, 2.264, 13.256], [4.942, 6.102, 17.07], [7.715, 1.37, 12.92], [5.841, 10.156, 13.119], [7.268, 5.126, 13.764], [8.498, 8.136, 13.038], [6.422, 3.178, 12.972], [8.484, 1.066, 16.896], [7.412, 7.141, 14.852]]}, "notes_on_the_results": {"known_limit": "Where our DFT code holds a lanthanide's 4f shell in the core, it uses pslibrary's PAW files with an added f projector. That projector was set by agreement with VASP, so a repeat in VASP isn't wholly independent. "}, "run_times": ["melt and quench of 2 cells with the learned potential PET-MAD, 64 runs (154 atoms): 1,922 to 4,210 s each on 4 vCPUs (AMD EPYC, Intel Xeon).", "r²SCAN relaxation in VASP, 128 runs (154 atoms): 624 to 10,352 s each on 16 vCPUs (AMD EPYC, Intel Xeon).", "HSE06 single point in VASP, 4 runs (154 atoms): 999 to 1,909 s each on 16 vCPUs (AMD EPYC, Intel Xeon)."]}